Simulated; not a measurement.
{"formula": "MnFe2Cl6", "space_group": "Ibam", "property": "relaxed structure and formation energy", "method": {"name": "r²SCAN+U+rVV10 (U = 1.7 eV on Mn and 2.5 eV on Fe)", "program": "dft", "known_error": "On oxides and halides with a U in our tests, it missed measured formation enthalpies by 0.03 eV per atom and volumes by 2% on average. Its competing phases and elements may have used any of our builds. Put on one zero, their energies agreed within 0.13 meV per atom in nine of ten, but about one magnetic run in fifty ended in another state."}, "notes": ["A learned potential took the relaxation's first steps, and DFT finished it. No distortion of lower symmetry was looked for, except any that an order of spins or orbitals brings, so the crystal may be unstable against one.", "The hull is built from a list of measured and predicted phases of these elements, in the same method. Most of those were relaxed by a learned potential and then loosely by DFT, which in a few left the potential's cell as it was.", "The energies of the metals with a U, and of O₂, F₂ and Cl₂, each have a shift that is fitted to measured formation enthalpies.", "A label such as Cl1 counts that element's sites, in the structure's order.", "The formation energy is relative to Mn's fitted energy, Fe's fitted energy and Cl₂'s fitted energy.", "Its gap is called direct or indirect in the zone of the magnetic cell, which is twice as large as the crystal's primitive cell and folds its bands.", "In our tests on five chlorides and bromides, the gap in r²SCAN with a U was up to 1.5 eV too narrow.", "r²SCAN+U+rVV10 can choose the wrong magnetic order, or give one to a crystal that really has none."], "caution": "Some of these results are doubtful; see the notes after them.", "values": {"formation_energy_eV_per_atom": -1.27, "energy_above_hull_meV_per_atom": 86, "band_gap_eV": 3.24, "gap_is_direct": false, "least_direct_gap_eV": 3.26, "density_g_per_cm3": 3.16, "volume_Å3_per_atom": 22.13, "magnetic_order": "antiferromagnetic", "kind_of_order_is_decided_in_this_method": true, "net_moment_μB_per_formula_unit": 0.0, "dimensions_of_bonding": 3, "is_polar": false, "nearest_neighbours_Å": {"Fe–Cl": 2.33, "Mn–Cl": 2.37}, "neighbours": {"Mn": "4 Cl at 2.37 Å [MnCl₄ tetrahedron]", "Fe": "6 Cl at 2.33 to 2.66 Å [FeCl₆ octahedron, uneven bonds]", "Cl1": "4 Fe (1 at 2.55, 1 at 2.57 and 2 at 2.66 Å)", "Cl2": "1 Fe at 2.33 Å and 1 Mn at 2.37 Å (Fe–Cl–Mn 120°)"}, "shortest_distances_of_other_pairs_Å": {"Fe–Fe": 3.62}, "lowest_mixture_of_other_formulas": [{"formula": "FeCl2", "space_group": "C2/m", "share_of_atoms": 0.667, "formation_energy_eV_per_atom": -1.217, "structure_is_from": "the Materials Project"}, {"formula": "MnCl2", "space_group": "R-3m", "share_of_atoms": 0.333, "formation_energy_eV_per_atom": -1.635, "structure_is_from": "the Materials Project"}], "energy_above_that_mixture_meV_per_atom": 86}, "structure": {"cell": {"a": 5.212, "b": 10.451, "c": 14.626}, "sites": [["Mn", "4a", 0, 0, 0.25], ["Fe", "8j", 0.2463, 0.1218, 0], ["Cl", "8j", 0.2562, 0.3764, 0], ["Cl", "16k", 0.2686, 0.132, 0.1592]], "relaxed_in": "r²SCAN+U+rVV10 (U = 1.7 eV on Mn and 2.5 eV on Fe)", "before_relaxation": {"source": "a calculated one from the Alexandria database", "space_group": "Ibam", "cell": {"a": 6.246, "b": 13.787, "c": 12.496}, "sites": [["Mn", "4a", 0, 0, 0.25], ["Fe", "8j", 0.109, 0.1739, 0], ["Cl", "8j", 0.2412, 0.3292, 0], ["Cl", "16k", 0.2333, 0.0979, 0.1508]]}}, "notes_on_the_results": {"notes": ["The crystal's relaxation moved far from the starting structure.", "Through its 4 Cl, Mn shares corners with 4 Fe. Through its 6 Cl, Fe shares edges with 4 Fe, and corners with 2 Mn and 4 Fe (Fe–Cl–Fe 179°).", "Another structure of this formula, one from Alexandria in space group C2/c, lies 25 meV per atom above the crystal.", "Occupations of the d shells' natural orbitals, out of 1 for each spin, with U = 2.5 eV on Fe and 1.7 eV on Mn: Mn, majority 1.00 × 2, 0.99 × 3 and minority 0.07 × 3, 0.04, 0.03; Fe, majority 1.00 × 4, 0.99 and minority 0.99, 0.16, 0.06, 0.05, 0.04.", "The electrons with a U may settle in several states, and this is the lowest that a search found in this cell."]}, "run_times": {"relaxation_and_ground_state": ["The learned potential PET-OMat, first guess at the structure, which DFT may not use (18 atoms): 10 s on 4 vCPUs (AMD EPYC).", "r²SCAN+U+rVV10 single point, 2 runs (18 atoms, 24 k-points, spin-polarised): 49 to 68 s each on 4 vCPUs (Intel Xeon).", "r²SCAN+U+rVV10 single point, 32 runs (spin-polarised): from 6 s (36 atoms, 9 k-points, light settings) to 69 s (18 atoms, 72 k-points, light settings) on 16 vCPUs, summing to 14 min.", "r²SCAN+U+rVV10 search for the lowest filling of the orbitals, 2 runs (spin-polarised, light settings): 3.6 min (36 atoms, 4 k-points) and 15 min (18 atoms, 16 k-points) on 4 vCPUs (Intel Xeon).", "r²SCAN+U+rVV10 relaxation, 5 runs (spin-polarised): from 23 s (18 atoms, 128 k-points, 2 steps) to 92 s (18 atoms, 24 k-points, 17 steps) on 16 vCPUs, summing to 3.7 min.", "r²SCAN+U+rVV10 single point with band energies, 2 runs (36 atoms, 60 k-points, spin-polarised): 53 s (bands at 43 k-points) and 78 s (bands at 56 k-points) on 16 vCPUs (AMD EPYC).", "Together these used 6.6 vCPU-hours."]}}